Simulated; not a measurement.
{"material": "amorphous Ge₅₀Se₅₀", "family": "selector and phase-change alloys", "design": {"base": "Ge", "second": "Se", "second_percent": 50, "third": null, "third_percent": 0, "fourth": null, "fourth_percent": 0}, "nominal_atomic_percent": {"Ge": 50.0, "Se": 50.0}, "method": "One cell of this glass, which learned potentials quenched from the melt and DFT then relaxed. One cell's values scatter about the glass's. The melts were cooled under a load, which was chosen to bring six trial glasses near their measured densities. So fast a quench leaves more disorder than a real glass has, and the composition may really crystallise or unmix. VASP then calculated the cells in r²SCAN+rVV10 at one k-point, without spin. A learned potential proposes how the ions follow a strain or a field, and directions in which it slides are pinned. That can leave one cell's modulus a fifth too high. The moduli are Voigt's averages, an upper bound. Neighbours are counted within 0.4 Å of the sum of their covalent radii but not across four-membered rings, and their means are over the atoms. The mean bond length averages each kind of bond's median. The formation energy is from the elements' crystals and molecules, with no correction. The electrons' responses are plain r²SCAN's. The spectrum is of independent electrons on a finer mesh, with the empty bands raised by HSE06's shift. Tauc's line is fitted where α is 100,000 to 400,000 per cm. The index is at 1550 nm, from that spectrum alone. The index leaves out the defects' absorption, below the Tauc gap or under 0.25 eV in r²SCAN. A nearly gapless cell's index can be a fifth from the others'.", "check_against_measurements": {"summary": "Against measurements on chalcogenide films and glasses, this method's mean error, and its root-mean-square error in a change, were: density 3% low and 4% (32 cases, and 1 with no value); Young's modulus 14% low and 20% (32 cases); index 7% high and 11% (18 cases); dielectric constant κ 4% high and 24% (8 cases, and 2 with no value); Tauc gap 22% low and 29% (27 cases). Over amorphous materials of all sorts, they were 1% high and 2% for 50 bond lengths, and 1% high and 13% for 53 coordination numbers. Between like materials the Tauc gap did no better than predicting no change. There were too few cases to judge dielectric constant κ. No formation energy or thermal conductivity was compared.", "properties": {"density": {"bar": "met", "least_change_taken_as_resolved": "10%"}, "Young's modulus": {"bar": "missed, with an error in a change of 20%, against a bar of 13% and 44% for predicting no change", "least_change_taken_as_resolved": "22%"}, "refractive index": {"bar": "missed, with an error in a change of 11%, against a bar of 3.5% and 22% for predicting no change", "least_change_taken_as_resolved": "13%"}, "mean bond length": {"bar": "missed, with an error in a change of 2.7% among films, against a bar of 2% and 22% for predicting no change", "least_change_taken_as_resolved": "4%"}, "mean coordination number": {"bar": "missed, with an error in a change of 13% (15% among films), against a bar of 10% and 69% for predicting no change", "least_change_taken_as_resolved": "17%"}}, "failed": {"Tauc gap, between like materials": "an error in a change of 29%, against a bar of 9% and 24% for predicting no change"}}, "atoms_in_the_cell": {"Ge": 50, "Se": 50}, "density_g_per_cm3": 4.858, "youngs_modulus_gpa": 29.317, "mean_coordination": 3.02, "mean_bond_length_angstrom": 2.522, "formation_energy_ev_per_atom": -0.118, "static_dielectric_constant": 22.97, "refractive_index": 3.56, "tauc_gap_ev": 0.952, "bulk_modulus_gpa": 23.164, "shear_modulus_gpa": 11.372, "electronic_dielectric_constant": 11.205, "hse06_gap_between_levels_at_gamma_ev": 1.023, "failures": [], "structure_from_the_learned_potential": {"cubic_cell_side_angstrom": 13.801, "positions_angstrom": {"Ge": [[6.113, 4.656, 1.289], [8.463, 9.44, 9.772], [1.504, 4.99, 5.76], [2.901, 5.268, 7.82], [10.123, 3.4, 8.381], [9.584, 1.69, 3.656], [8.111, 9.577, 6.473], [10.513, 5.377, 5.024], [7.025, 4.866, 3.532], [2.473, 9.645, 13.657], [4.636, 12.479, 0.445], [2.975, 6.512, 11.209], [2.761, 11.37, 1.647], [5.847, 7.292, 8.001], [10.463, 9.452, 2.314], [11.87, 12.739, 2.066], [4.723, 2.706, 0.968], [4.775, 3.441, 10.486], [9.365, 13.097, 8.995], [12.092, 1.374, 6.839], [3.374, 4.102, 4.378], [5.286, 5.547, 5.113], [1.579, 0.632, 13.141], [10.501, 6.811, 9.107], [6.754, 12.402, 11.519], [0.313, 7.353, 10.83], [11.914, 11.196, 5.78], [4.308, 11.978, 4.779], [1.101, 8.639, 7.431], [12.15, 7.908, 13.476], [0.74, 10.457, 12.088], [2.542, 5.385, 13.689], [8.056, 11.651, 1.858], [3.801, 1.821, 5.36], [6.61, 12.94, 5.146], [7.271, 2.279, 11.162], [13.352, 8.797, 1.74], [12.748, 13.122, 10.936], [11.581, 1.103, 0.68], [6.571, 7.032, 12.749], [7.658, 0.064, 2.994], [13.252, 7.3, 3.762], [12.911, 4.316, 5.34], [1.129, 13.314, 5.722], [5.986, 0.594, 1.197], [9.95, 5.599, 1.149], [12.704, 2.671, 11.713], [3.938, 11.045, 10.422], [3.9, 13.68, 8.246], [0.182, 11.241, 2.314]], "Se": [[8.584, 7.332, 10.739], [13.023, 1.951, 4.747], [11.432, 7.688, 5.233], [13.175, 5.07, 2.963], [7.218, 0.415, 9.533], [8.448, 12.09, 6.598], [0.314, 10.752, 4.69], [7.593, 0.478, 13.106], [13.499, 2.457, 0.377], [4.648, 6.465, 0.842], [8.184, 9.71, 3.215], [8.738, 6.44, 3.233], [1.558, 7.333, 5.109], [9.749, 2.48, 1.302], [3.879, 10.123, 3.365], [10.776, 12.662, 4.159], [10.993, 0.747, 12.124], [12.685, 5.895, 12.301], [10.17, 9.192, 8.104], [2.235, 4.306, 9.889], [5.135, 4.404, 7.291], [13.512, 6.905, 8.5], [9.248, 5.384, 7.284], [7.48, 2.815, 4.481], [0.754, 1.111, 10.824], [12.947, 13.057, 7.472], [2.265, 1.554, 7.197], [2.715, 3.37, 2.177], [1.729, 7.785, 1.134], [12.46, 9.341, 11.502], [6.454, 9.809, 8.499], [9.687, 1.499, 6.986], [6.425, 10.847, 0.187], [3.038, 11.757, 6.822], [5.323, 7.842, 5.578], [1.444, 10.929, 9.906], [3.381, 0.133, 3.653], [3.282, 7.575, 8.627], [3.57, 2.968, 12.685], [5.422, 5.833, 10.843], [10.276, 11.485, 0.669], [3.738, 12.975, 12.087], [7.872, 4.895, 13.488], [13.653, 12.386, 13.198], [12.524, 3.138, 8.419], [9.819, 8.065, 0.239], [5.701, 0.901, 6.623], [4.115, 9.05, 12.037], [9.094, 11.32, 11.073], [9.352, 3.603, 10.587]]}}, "structure_relaxed_by_dft": {"cubic_cell_side_angstrom": 13.735, "positions_angstrom": {"Ge": [[6.094, 4.601, 1.17], [8.683, 9.26, 9.925], [1.476, 4.988, 5.691], [2.969, 5.268, 7.691], [9.853, 3.283, 8.175], [9.416, 1.602, 3.606], [8.642, 9.424, 6.73], [10.351, 5.305, 4.879], [7.041, 4.835, 3.427], [2.387, 9.604, 13.562], [4.58, 12.324, 0.463], [3.048, 6.475, 11.04], [2.626, 11.293, 1.613], [5.945, 7.262, 7.962], [10.412, 9.525, 2.244], [11.949, 13.019, 2.378], [4.702, 2.639, 0.837], [4.721, 3.266, 10.39], [9.62, 12.918, 9.392], [11.982, 1.315, 6.745], [3.359, 4.161, 4.26], [5.282, 5.625, 4.957], [1.35, 0.65, 13.144], [10.673, 6.428, 9.175], [6.721, 12.112, 11.564], [0.262, 7.221, 10.856], [11.895, 11.129, 6.12], [4.272, 12.11, 4.597], [0.979, 8.552, 7.423], [11.903, 7.962, 13.46], [0.678, 10.602, 12.063], [2.535, 5.368, 13.679], [7.964, 11.654, 2.027], [3.755, 1.867, 5.197], [6.583, 12.632, 5.333], [7.009, 1.9, 11.027], [13.146, 8.84, 1.774], [12.495, 13.215, 10.745], [11.305, 1.175, 0.382], [6.655, 7.02, 12.522], [7.388, 0.04, 3.181], [13.143, 7.297, 3.737], [12.765, 4.333, 5.326], [1.061, 13.165, 5.57], [5.911, 0.494, 1.232], [9.967, 5.226, 0.991], [12.868, 2.866, 11.474], [3.913, 11.011, 10.31], [3.809, 0.059, 8.111], [0.093, 11.21, 2.46]], "Se": [[8.69, 7.115, 10.809], [12.874, 1.985, 4.652], [11.308, 7.623, 5.182], [13.146, 5.073, 2.931], [7.149, 0.034, 9.471], [9.327, 11.76, 7.166], [0.418, 10.623, 4.745], [7.581, 0.315, 13.067], [13.437, 2.491, 0.259], [4.653, 6.458, 0.817], [8.259, 9.748, 3.413], [8.766, 6.38, 2.955], [1.526, 7.358, 5.077], [9.481, 2.715, 1.316], [3.86, 10.144, 3.303], [10.828, 12.574, 4.47], [10.871, 1.249, 11.55], [12.419, 5.907, 12.339], [10.553, 8.855, 8.469], [2.262, 4.265, 9.723], [5.23, 4.482, 7.139], [13.395, 6.696, 8.477], [9.205, 5.423, 7.173], [7.659, 3.014, 4.723], [0.788, 1.065, 10.686], [13.03, 13.06, 7.546], [2.19, 1.687, 7.014], [2.69, 3.462, 2.03], [1.552, 7.709, 0.989], [12.482, 9.272, 11.446], [6.758, 9.761, 8.548], [9.572, 1.281, 6.908], [6.409, 10.69, 0.359], [2.979, 11.83, 6.705], [5.408, 7.903, 5.574], [1.415, 11.052, 9.883], [3.142, 0.262, 3.49], [3.278, 7.572, 8.592], [3.464, 2.896, 12.549], [5.455, 5.665, 10.71], [10.21, 11.707, 0.947], [3.928, 12.952, 11.97], [7.813, 4.876, 13.257], [13.264, 12.435, 13.115], [12.271, 3.103, 8.348], [9.62, 8.278, 0.227], [5.628, 0.925, 6.453], [4.048, 9.049, 11.95], [9.239, 11.112, 11.281], [8.632, 3.608, 10.143]]}}, "run_times": ["melt and quench on a learned NEP in LAMMPS, and an anneal on PET-MAD-S 1.6, 6 runs (100 atoms): 1,397 to 1,467 s each on 4 vCPUs (AMD EPYC).", "r²SCAN+rVV10 relaxation in VASP, 6 runs (100 atoms): 383 to 1,181 s each on 16 vCPUs (AMD EPYC, Intel Xeon).", "r²SCAN response to a field in VASP, 4 runs (100 atoms): 1,326 to 2,323 s each on 16 vCPUs (AMD EPYC, Intel Xeon).", "r²SCAN+rVV10 force constants in VASP, 4 runs (100 atoms): 348 to 622 s each on 16 vCPUs (AMD EPYC, Intel Xeon).", "r²SCAN+rVV10 elastic constants in VASP, 6 runs (100 atoms): 581 to 1,309 s each on 16 vCPUs (Intel Xeon).", "HSE06 levels in VASP, 4 runs (100 atoms): 147 to 205 s each on 16 vCPUs (AMD EPYC, Intel Xeon).", "r²SCAN optical spectrum in VASP, 4 runs (100 atoms): 354 to 462 s each on 16 vCPUs (AMD EPYC, Intel Xeon)."]}